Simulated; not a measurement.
{"formula": "Cs8Au5I", "space_group": "I-4", "property": "electric field gradients and quadrupole couplings", "method": {"name": "r²SCAN", "program": "dft", "known_error": "These runs use's own PAW data, which differ from the ground state's."}, "notes": ["The gradients are for atoms at rest. Vzz is the tensor's principal value of largest size. A coupling is the size of eQVzz/h, for the isotope's tabulated quadrupole moment Q (Stone, IAEA, INDC(NDS)-0833, 2021). A site's number counts its element's sites in the structure's order.", "Spin–orbit coupling is left out, which can move the gradients at and beside Au and I. In our tests it moved some heavy elements' by next to nothing, and Bi's in Bi₂Se₃ by over half."], "caution": "Some of these results are doubtful; see the notes after them.", "structure": {"cell": {"a": 10.976, "c": 10.87}, "sites": [["Cs", "8g", 0.0757, 0.3201, 0.9413], ["Cs", "8g", 0.0744, 0.1669, 0.3004], ["Au", "2a", 0, 0, 0], ["Au", "8g", 0.1298, 0.2498, 0.619], ["I", "2c", 0, 0.5, 0.25]], "relaxed_in": "r²SCAN", "starting_structure": "a calculated one from the Alexandria database"}, "values": {"sites": {"Cs1": {"Vzz_1e21_V_per_m2": -2.49, "asymmetry": 0.13, "isotope": "133Cs", "quadrupole_coupling_size_MHz": 0.207, "highest_NQR_line_MHz": 0.044}, "Cs2": {"Vzz_1e21_V_per_m2": -2.93, "asymmetry": 0.82, "isotope": "133Cs", "quadrupole_coupling_size_MHz": 0.243, "highest_NQR_line_MHz": 0.048}, "Au1": {"Vzz_1e21_V_per_m2": 3.41, "asymmetry": 0.0, "Vzz_axis": "along c", "isotope": "197Au", "quadrupole_coupling_size_MHz": 45.0, "highest_NQR_line_MHz": 22.5}, "Au2": {"Vzz_1e21_V_per_m2": 2.99, "asymmetry": 0.33, "Vzz_axis": "at 46° to its shortest bond (to Cs)", "isotope": "197Au", "quadrupole_coupling_size_MHz": 39.6, "highest_NQR_line_MHz": 20.2}, "I": {"Vzz_1e21_V_per_m2": 1.5, "asymmetry": 0.0, "isotope": "127I", "quadrupole_coupling_size_MHz": 24.9, "highest_NQR_line_MHz": 7.48}}}, "ground_state": {"method": "r²SCAN", "program": "dft", "energy_above_hull_meV_per_atom": 26, "magnetic_order": "none"}, "notes_on_the_results": {"notes": ["At Au2, a coarser mesh of k-points changes the gradient by 5%.", "By Löwdin's projections in the DFT code, Au1's d orbitals hold 9.82 electrons, and dxy + dx²−y² − (dxz + dyz)/2 − dz² is 0.00, with z along the axis of Vzz; Au2's d orbitals hold 9.82 electrons, and dxy + dx²−y² − (dxz + dyz)/2 − dz² is 0.00, with z along the axis of Vzz. These counts move charge from anions to cations, so they compare only between sites with like neighbours, and to about 0.03 electron. A positive imbalance makes Vzz more positive, but uneven p orbitals, which aren't counted, often outweigh it.", "The gradient at Au1 and Au2 is less sure than the known error says. Those of linear gold(I) were 11 to 38% too small, and those of square-planar gold(III) up to 1.9 mm/s off, most of all where the measured one is near zero.", "At Cs1, Cs2 and I, a coarser mesh of k-points may change the gradient by up to a quarter, or by 0.04 × 10²¹ V/m² where it is small.", "Where the asymmetry is near 1, Vzz's sign and axis say little.", "The remaining notes are on the crystal's structure and ground state.", "The ground state's Fermi level lies about 0.2 eV above a gap of about 3.0 eV, with 2 electrons between them for every 14 atoms."]}, "run_times": {"this_property": ["r²SCAN single point with electric field gradients (14 atoms, 288 k-points): 3.4 min on 4 vCPUs (Intel Xeon).", "r²SCAN single point with electric field gradients on a coarser k-mesh as a check (14 atoms, 192 k-points): 2.2 min on 4 vCPUs (Intel Xeon).", "r²SCAN single point (14 atoms, 192 k-points): 51 s on 16 vCPUs (Intel Xeon).", "Together these used 36 vCPU-minutes."]}}